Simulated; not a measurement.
{"formula": "Cs2Li2GeCl6", "space_group": "C2/m", "property": "effective masses", "method": {"name": "r²SCAN+rVV10 without spin–orbit coupling or phonons, as the bare bands' conductivity masses, averaged over each edge's carriers at 300 K", "program": "The DFT code and BoltzTraP2 26.3.1", "known_error": "In our tests against HSE06 with spin–orbit coupling, r²SCAN's mean masses were 8% off for the electrons of 12 semiconductors and 13% off for the holes of nine, which were mostly too light."}, "notes": ["A carrier's mass is the harmonic mean over directions.", "The distance to the next band is the least at one k-point, among the states within 0.1 eV of the edge.", "Coordinates of k are in the reciprocal axes of the conventional cell.", "The remaining notes are on the crystal's structure and ground state.", "The gap of a halide in r²SCAN+rVV10 is typically 25 to 35% too narrow, by our tests."], "values": {"electron_mass_mₑ": 0.67, "electron_masses_by_direction_mₑ": {"normal to the ab plane": 0.52, "along b": 0.56, "along a": 1.3}, "electron_density_of_states_mass_mₑ": 0.98, "effective_density_of_conduction_states_at_300_K_per_cm3": 2.4e+19, "conduction_bottom_at": "zone-boundary point k = (1, 0, −0.5)", "distance_to_the_next_conduction_band_eV": 0.61, "hole_mass_mₑ": 1.9, "hole_masses_by_direction_mₑ": {"at 4° from c": 1.1, "along b": 1.6, "at 4° from the normal to the bc plane": 15}, "hole_density_of_states_mass_mₑ": 3.7, "effective_density_of_valence_states_at_300_K_per_cm3": 1.8e+20, "valence_top_at": "near k = (0.14, 0.43, −0.52)", "distance_to_the_next_valence_band_eV": 1.4}, "structure": {"cell": {"a": 12.87, "b": 7.349, "c": 7.496, "beta": 117.45}, "sites": [["Cs", "4i", 0.2232, 0, 0.6869], ["Li", "4i", 0.4233, 0, 0.2521], ["Ge", "2a", 0, 0, 0], ["Cl", "4i", 0.2339, 0, 0.1754], ["Cl", "8j", 0.0239, 0.2466, 0.2745]], "relaxed_in": "r²SCAN+rVV10", "starting_structure": "a calculated one from the Alexandria database"}, "ground_state": {"method": "r²SCAN+rVV10", "program": "dft", "energy_above_hull_meV_per_atom": 84, "magnetic_order": "none"}, "run_times": {"this_property": ["r²SCAN+rVV10 single point with band energies, 5 runs (11 atoms, 3×3×3 k-mesh): from 7 s (bands at 55 k-points) to 19 s (bands at 320 k-points) on 16 vCPUs (Intel Xeon), summing to 73 s.", "r²SCAN+rVV10 single point with band energies (11 atoms, 3×3×3 k-mesh, bands at 1 k-point): 8 s on 4 vCPUs (Intel Xeon).", "BoltzTraP2, band interpolation and Boltzmann transport (11 atoms, 3 bands, 541 irreducible k-points): 4 s on 4 vCPUs (AMD EPYC).", "Together these used 20 vCPU-minutes."]}}